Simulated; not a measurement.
{"formula": "GaRuSbO6", "space_group": "P4_2nm", "property": "electric field gradients and quadrupole couplings", "method": {"name": "r²SCAN", "program": "dft", "known_error": "In our tests on 74 crystals, none a known magnet or with a U, 83 quadrupole couplings lay typically 10% from the measured ones, but small ones can be far off, and in four salts with nearly degenerate d orbitals Fe's Mössbauer splittings were mostly 1.6 to 3 times too large."}, "notes": ["The gradients are for atoms at rest. Vzz is the tensor's principal value of largest size. A coupling is the size of eQVzz/h, for the isotope's tabulated quadrupole moment Q (Stone, IAEA, INDC(NDS)-0833, 2021). A site's number counts its element's sites in the structure's order.", "Spin–orbit coupling is left out, which can move the gradients at and beside Sb. In our tests it moved some heavy elements' by next to nothing, and Bi's in Bi₂Se₃ by over half.", "The gradients are those of the magnetic state, whose order, uneven filling of the orbitals or slight distortion can give a site a gradient or an asymmetry that the structure's symmetry forbids. Where it makes a site's atoms differ, the largest is given. An NQR line leaves out the hyperfine field of that order, which would split it.", "The remaining notes are on the crystal's structure and ground state.", "The magnetic orders were compared without spin–orbit coupling, which is strong on Ru, and can change which is lowest.", "r²SCAN can choose the wrong magnetic order, or give one to a crystal that really has none."], "caution": "The crystal's structure or ground state is in some doubt; see the notes after the results.", "structure": {"cell": {"a": 4.57, "c": 9.261}, "sites": [["Ga", "2a", 0, 0, 0], ["Ru", "2a", 0, 0, 0.3334], ["Sb", "2a", 0, 0, 0.6668], ["O", "4c", 0.1922, 0.1922, 0.1643], ["O", "4c", 0.1949, 0.1949, 0.4994], ["O", "4c", 0.1956, 0.1956, 0.8336]], "relaxed_in": "r²SCAN", "starting_structure": "a calculated one from the Alexandria database"}, "values": {"sites": {"Ga": {"Vzz_1e21_V_per_m2": 2.64, "asymmetry": 0.33, "isotope": "69Ga", "quadrupole_coupling_size_MHz": 10.9, "highest_NQR_line_MHz": 5.56}, "Ru": {"Vzz_1e21_V_per_m2": 18.3, "asymmetry": 0.14, "isotope": "101Ru", "quadrupole_coupling_size_MHz": 203, "highest_NQR_line_MHz": 60.8}, "Sb": {"Vzz_1e21_V_per_m2": 5.9, "asymmetry": 0.31, "Vzz_axis": "at right angles to c", "isotope": "121Sb", "quadrupole_coupling_size_MHz": 77.5, "highest_NQR_line_MHz": 22.8}, "O1": {"Vzz_1e21_V_per_m2": -9.43, "asymmetry": 0.65, "isotope": "17O", "quadrupole_coupling_size_MHz": 5.84, "highest_NQR_line_MHz": 1.64}, "O2": {"Vzz_1e21_V_per_m2": -10.0, "asymmetry": 0.34, "isotope": "17O", "quadrupole_coupling_size_MHz": 6.22, "highest_NQR_line_MHz": 1.82}, "O3": {"Vzz_1e21_V_per_m2": -10.7, "asymmetry": 0.5, "isotope": "17O", "quadrupole_coupling_size_MHz": 6.65, "highest_NQR_line_MHz": 1.91}}}, "ground_state": {"method": "r²SCAN", "program": "dft", "energy_above_hull_meV_per_atom": 9, "magnetic_order": "antiferromagnetic"}, "notes_on_the_results": {"notes": ["By Löwdin's projections, Sb's p orbital along the axis of Vzz holds 0.57 electrons, and the two across it 0.58 each on average. These counts move charge from anions to cations, so they compare only between sites with like neighbours, and to about 0.03 electron. In our tests an imbalance of under 0.2 electron followed the gradient poorly.", "The remaining notes are on the crystal's structure and ground state.", "Without a U, the gap in r²SCAN of a compound with moments on an open d shell can be several times too narrow."]}, "run_times": {"this_property": ["r²SCAN single point with electric field gradients (36 atoms, 100 k-points, spin-polarised): 25 s on 16 vCPUs (AMD EPYC).", "r²SCAN single point (36 atoms, 100 k-points, spin-polarised): 33 s on 16 vCPUs (AMD EPYC).", "Together these used 15 vCPU-minutes."]}}